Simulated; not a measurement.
{"reaction": "AlMe2(OEt) → AlMe2 + OEt", "what": "Loss of OEt from ethoxodimethylaluminium as a radical, in the gas", "ligands": {"Me": "methyl", "OEt": "ethoxo"}, "about": "Each species is calculated as one uncharged molecule in vacuum, in its lowest form found, whatever its form in a real solid, liquid or vapour. Molecules are chosen to fill series, and some have never been made.", "series": ["Loss of OEt from MMe2(OEt) as a radical, in the gas", "Loss of X from AlMe2X as a radical, in the gas", "Loss of OEt from Al(OEt)Z2 as a radical, in the gas"], "method": {"program": "The DFT code, in Gaussian basis sets, with all electrons and scalar relativity (X2C).", "structures": "Shapes, conformers and spins were searched with the learned potential OrbMol-v2. The lowest few of each spin were then relaxed in PBE0-D3(BJ), which also gave the harmonic vibrations. That used x2c-TZVPPall on C and H, and the energies' basis on other atoms.", "energies": "Single points on those structures, each with a search for lower electronic states, in x2c-TZVPPall (quadruple zeta from K on) with added diffuse functions, and with no counterpoise correction. Open shells are unrestricted, and so is a singlet where that lowers it. Each species has the spin that is lowest in ωB97M-V, which is the main method. ωB97M(2) is a double hybrid.", "CCSD(T)": "On restricted Hartree–Fock orbitals, in x2c-TZVPPall, plus MP2's change on going to x2c-QZVPPall with added diffuse functions. Hf to Hg instead have cc-pwCVTZ-PP and cc-pwCVQZ-PP, with core potentials. The valence is correlated, with any shells just under it, and the rest is frozen. It isn't extrapolated to a complete basis.", "thermal_terms": "An ideal gas at 1 bar, of rigid rotors with PBE0-D3(BJ)'s unscaled harmonic vibrations. The entropy of modes under about 100 cm⁻¹ is damped by Grimme's formula. Only one conformer counts, so entropies and free energies of floppy molecules are rough. All the methods share these terms, and the spin–orbit shift.", "charges_and_bond_orders": "Intrinsic charges and spin populations come from the DFT code's own form of intrinsic atomic orbitals, and bond orders are Wiberg–Mayer indices in similar orbitals.", "spin_orbit_coupling": "Only degenerate radicals' first-order lowering is counted, from their PBE0 orbitals, or for a free atom from the DFT code's built-in PBE atom."}, "check_against_measurements": "This reaction counts as unchecked, as the check had too few cases like it. On 36 measured main-group bond enthalpies (nearly all to H, halogens or alkyls, and none of them to Ga or In), ωB97M-V is off by a mean of 10 kJ/mol (3.1%), and passes the marks that were set beforehand.", "check_of_the_search": "Of 139 random reactions that were searched again, with 2.5 times the effort and other random starts, 0 of 263 species and 2 of 32 saddles came out over 4 kJ/mol lower. The largest fall in a barrier was 41 kJ/mol (13%). The reaction enthalpies moved by a mean of 0.1 kJ/mol (0.04%). That leaves out 1 whose repeat hadn't ended.", "products_less_reactants": {"enthalpy_at_298_K_kJ_per_mol": {"ωB97M-V": 489.8, "PBE0-D3(BJ)": 456.7, "r²SCAN-D4": 457.0, "ωB97M(2)": 490.4, "CCSD(T)": 494.6}, "agreement": "The 5 values agree on its sign. They span 38 kJ/mol, or 8% of ωB97M-V's.", "its_parts_kJ_per_mol": {"ωB97M-V electronic energy": 506.9, "spin–orbit shift": 0.0, "PBE0-D3(BJ) zero-point energy": -19.4, "heating to 298 K": 2.3}, "PBE0-D3(BJ)_entropy_at_298_K_J_per_mol_K": 170, "ωB97M-V_Gibbs_energy_at_1_bar_kJ_per_mol": {"298 K": 439, "500 K": 403, "700 K": 366}, "D3(BJ)_dispersion's_part_of_PBE0's_value_kJ_per_mol": 7.1}, "the_broken_bond_in_PBE0-D3(BJ)": {"ligand": "OEt", "distances_Å": {"Al–O": 1.698}, "bond_order": 0.81, "relaxed_force_constant_N_per_m": 384, "ligand's_intrinsic_charge_e": -0.48, "ligand's_Bader_charge_e": -0.85, "electronic_energy_to_part_the_unrelaxed_fragments_kJ_per_mol": 482, "their_relaxation_afterwards_kJ_per_mol": {"the rest": -2, "the ligand": -6}}, "ceilings_on_the_rate": {"method": "A rough ceiling, as no path was searched: the equilibrium constant, times the rate at which the two products would rejoin if every collision of hard spheres 5 Å across did so, and at most kT/h. A barrier to rejoining, a change of spin or the need to line up makes the real rate lower, perhaps by powers of ten. It's the forward rate alone, in the high-pressure limit, so a small molecule at a reactor's pressure can be far slower, and a surface far faster. The rates aren't checked against measurements, and an error of 10 kJ/mol changes one 8-fold at 300 °C. The methods share their entropies, whose error can be tenfold too, and isn't in the spread.", "200 °C": {"log10_of_the_rate_per_s": {"ωB97M-V": -35.1, "PBE0-D3(BJ)": -31.5, "r²SCAN-D4": -31.5, "ωB97M(2)": -35.2, "CCSD(T)": -35.6}, "spread_across_methods_in_powers_of_ten": 4.2, "in_ωB97M-V": {"set_by": "the products' parting", "ΔH_kJ_per_mol": 489, "log10_of_the_prefactor_of_exp(−ΔH/RT)_per_s": 18.9}}, "300 °C": {"log10_of_the_rate_per_s": {"ωB97M-V": -25.6, "PBE0-D3(BJ)": -22.6, "r²SCAN-D4": -22.6, "ωB97M(2)": -25.7, "CCSD(T)": -26.1}, "spread_across_methods_in_powers_of_ten": 3.4, "in_ωB97M-V": {"set_by": "the products' parting", "ΔH_kJ_per_mol": 489, "log10_of_the_prefactor_of_exp(−ΔH/RT)_per_s": 18.9}}, "400 °C": {"log10_of_the_rate_per_s": {"ωB97M-V": -19.0, "PBE0-D3(BJ)": -16.4, "r²SCAN-D4": -16.4, "ωB97M(2)": -19.0, "CCSD(T)": -19.3}, "spread_across_methods_in_powers_of_ten": 2.9, "in_ωB97M-V": {"set_by": "the products' parting", "ΔH_kJ_per_mol": 488, "log10_of_the_prefactor_of_exp(−ΔH/RT)_per_s": 18.9}}}, "species": [{"species": "AlMe2(OEt)", "name": "ethoxodimethylaluminium", "formula": "C4H11AlO", "spin": "singlet", "starts_relaxed": {"by the learned potential": 32, "by DFT, until clearly higher": 3}, "in_PBE0-D3(BJ)": {"bonds_to_the_centre": [{"ligand": "Me", "count": 2, "distances_Å": {"Al–C": 1.944}, "bond_order": 0.83, "relaxed_force_constant_N_per_m": 237, "ligand's_intrinsic_charge_e": -0.38}, {"ligand": "OEt", "count": 1, "distances_Å": {"Al–O": 1.698}, "bond_order": 0.81, "relaxed_force_constant_N_per_m": 384, "ligand's_intrinsic_charge_e": -0.48}], "angles_degrees": {"C–Al–C": [125], "C–Al–O": [116, 119]}, "centre's_charge_e": {"intrinsic": 1.26, "Bader": 2.36}, "dipole_moment_D": 0.89, "highest_filled_level_eV": -7.48, "orbital_gap_eV": 7.05, "zero_point_energy_kJ_per_mol": 371.1, "entropy_at_298_K_J_per_mol_K": 421, "strongest_harmonic_infrared_bands_[cm⁻¹,km/mol]": [[722, 126], [775, 149], [1172, 72], [1203, 186], [1220, 109]], "atoms_Å": "Al 0.000 0.000 0.000; C -1.718 0.648 -0.639; H -2.530 -0.038 -0.391; H -1.709 0.762 -1.728; H -1.959 1.631 -0.226; C 1.596 1.105 0.202; H 2.518 0.519 0.186; H 1.574 1.639 1.158; H 1.667 1.868 -0.579; C 1.180 -2.446 2.394; C 1.116 -2.455 0.882; O 0.078 -1.648 0.402; H 0.225 -2.762 2.817; H 1.959 -3.121 2.754; H 1.403 -1.442 2.765; H 0.947 -3.478 0.526; H 2.085 -2.136 0.473"}}, {"species": "AlMe2", "name": "dimethylaluminium", "formula": "C2H6Al", "spin": "doublet", "⟨S²⟩_in_ωB97M-V": 0.751, "starts_relaxed": {"by the learned potential": 16, "by DFT, until clearly higher": 1}, "in_PBE0-D3(BJ)": {"bonds_to_the_centre": [{"ligand": "Me", "count": 2, "distances_Å": {"Al–C": 1.969}, "bond_order": 0.87, "relaxed_force_constant_N_per_m": 207, "ligand's_intrinsic_charge_e": -0.38}], "angles_degrees": {"C–Al–C": [118]}, "centre's_charge_e": {"intrinsic": 0.76, "Bader": 1.49}, "centre's_intrinsic_spin_population": 0.82, "dipole_moment_D": 0.43, "highest_filled_level_eV": -4.98, "orbital_gap_eV": 3.22, "zero_point_energy_kJ_per_mol": 182.5, "entropy_at_298_K_J_per_mol_K": 312, "strongest_harmonic_infrared_bands_[cm⁻¹,km/mol]": [[672, 60], [738, 74], [1185, 15], [3021, 20], [3096, 20]], "atoms_Å": "Al 0.000 0.000 0.000; C 1.318 0.238 1.444; H 0.907 0.658 2.362; H 1.767 -0.732 1.685; H 2.128 0.891 1.100; C 0.656 -0.666 -1.733; H 1.182 -1.616 -1.586; H -0.125 -0.820 -2.479; H 1.383 0.043 -2.143"}}, {"species": "OEt", "name": "ethoxyl radical", "formula": "C2H5O", "smiles": "CC[O]", "spin": "doublet", "⟨S²⟩_in_ωB97M-V": 0.754}], "run_times": ["search over shapes, conformers and spins, with the learned potential OrbMol-v2, 3 runs (8 to 17 atoms): 22 to 94 s each on 4 vCPUs (AMD EPYC).", "PBE0-D3(BJ) relaxations and vibrations, in the DFT code (17 atoms): 132 s on 8 vCPUs (AMD EPYC).", "single points in four functionals, with PBE0's charges and bond orders, in the DFT code (17 atoms): 68 s on 8 vCPUs (AMD EPYC).", "PBE0-D3(BJ) relaxations and vibrations, in the DFT code, 2 runs (8 to 9 atoms): 30 to 45 s each on 4 vCPUs (AMD EPYC).", "single points in four functionals, with PBE0's charges and bond orders, in the DFT code, 2 runs (8 to 9 atoms): 31 to 47 s each on 4 vCPUs (AMD EPYC).", "CCSD(T) in a triple-zeta basis, and MP2 in a quadruple-zeta one, in the DFT code (17 atoms): 96 s on 16 vCPUs (AMD EPYC).", "CCSD(T) in a triple-zeta basis, and MP2 in a quadruple-zeta one, in the DFT code, 2 runs (8 to 9 atoms): 18 to 27 s each on 8 vCPUs (AMD EPYC).", "PBE0-D3(BJ) single points of the two unrelaxed fragments, in the DFT code (9 atoms): 9 s on 4 vCPUs (AMD EPYC)."]}